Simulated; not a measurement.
{"formula": "MnCo3", "space_group": "Fm-3m", "property": "relaxed structure and formation energy", "method": {"name": "r²SCAN", "program": "dft", "known_error": "On magnetic metals in our tests, it missed measured formation enthalpies by 0.08 eV per atom and volumes by 2% on average. Its competing phases and elements may have used any of our builds. Put on one zero, their energies agreed within 0.13 meV per atom in nine of ten, but about one magnetic run in fifty ended in another state."}, "notes": ["A learned potential took the relaxation's first steps, and DFT finished it. No distortion of lower symmetry was looked for, except any that an order of spins or orbitals brings, so the crystal may be unstable against one.", "The hull is built from a list of measured and predicted phases of these elements, in the same method. Most of those were relaxed by a learned potential and then loosely by DFT, which in a few left the potential's cell as it was.", "In our tests the cohesive energies of 22 transition metals missed by 0.4 eV per atom on average, and a compound carries its elements' errors in proportion.", "The states at the Fermi level are averaged over about 0.1 eV.", "A label such as Co1 counts that element's sites, in the structure's order.", "The formation energy is relative to antiferromagnetic δ-Mn (lower in r²SCAN than its usual form) and ferromagnetic fcc Co (lower in r²SCAN than its usual form).", "r²SCAN puts the magnetic metals Cr, Fe and Co too low in energy beside many of their compounds, so one that has been made can seem unstable, most of all where that element is among its competing phases. In our tests, the formation energies of CoSb, Co₂P, Zr₂Co, HfCo₂, FeGe, FeSi and Cr₃Si lay about 0.1 to 0.2 eV per atom above measured ones, but those of Pt's alloys with Cr or Fe (CrPt₃, FePt, FePt₃ and Fe₃Pt) lay about as far below.", "r²SCAN can give a metal moments that are too large, or that the real one lacks, and can choose the wrong order."], "values": {"formation_energy_eV_per_atom": -0.095, "energy_above_hull_meV_per_atom": 18, "cohesive_energy_eV_per_atom": 4.45, "band_gap_eV": 0.0, "states_at_fermi_level_per_eV_per_atom": 0.65, "unenhanced_sommerfeld_coefficient_mJ_per_K2_per_mol_of_atoms": 1.54, "density_g_per_cm3": 8.36, "volume_Å3_per_atom": 11.51, "magnetic_order": "ferromagnetic", "kind_of_order_is_decided_in_this_method": true, "net_moment_μB_per_formula_unit": 9.1, "dimensions_of_bonding": 3, "is_polar": false, "nearest_neighbours_Å": {"Co–Co": 2.46, "Mn–Co": 2.46}, "neighbours": {"Mn": "14 Co (8 at 2.46 and 6 at 2.84 Å)", "Co1": "8 Co at 2.46 Å and 6 Mn at 2.84 Å", "Co2": "4 Mn at 2.46 Å and 10 Co (4 at 2.46 and 6 at 2.84 Å)"}, "lowest_mixture_of_other_formulas": [{"formula": "MnCo2", "space_group": "Cmmm", "share_of_atoms": 0.75, "formation_energy_eV_per_atom": -0.151, "structure_is_from": "our own calculations"}, {"formula": "Co", "share_of_atoms": 0.25}], "energy_above_that_mixture_meV_per_atom": 18}, "measured": ["Measured on Co0.75Mn0.25 (alloy, Fm-3m): saturation moment per atom 0.5 μB (magnetisation)."], "structure": {"cell": {"a": 5.69}, "sites": [["Mn", "4a", 0, 0, 0], ["Co", "4b", 0.5, 0.5, 0.5], ["Co", "8c", 0.25, 0.25, 0.25]], "relaxed_in": "r²SCAN", "before_relaxation": {"source": "a calculated one from the Alexandria database", "space_group": "Fm-3m", "cell": {"a": 5.702}, "sites": [["Mn", "4a", 0, 0, 0], ["Co", "4b", 0.5, 0.5, 0.5], ["Co", "8c", 0.25, 0.25, 0.25]]}}, "notes_on_the_results": {"notes": ["Another structure of this formula, one from the Materials Project in space group Pm-3m, lies 123 meV per atom above the crystal."]}, "run_times": {"relaxation_and_ground_state": ["The learned potential PET-OMat, first guess at the structure, which DFT may not use (4 atoms): 20 s on 4 vCPUs (Intel Xeon).", "r²SCAN single point, 14 runs (spin-polarised): from 5 s (4 atoms, 9×9×9 k-mesh, light settings) to 33 s (8 atoms, 864 k-points) on 4 vCPUs (Intel Xeon), summing to 3.2 min.", "r²SCAN single point, 2 runs (16 atoms, spin-polarised): 8 s (216 k-points, light settings) and 31 s (490 k-points) on 16 vCPUs (Intel Xeon).", "r²SCAN relaxation (4 atoms, 9×9×9 k-mesh, spin-polarised, 5 steps): 14 s on 4 vCPUs (Intel Xeon).", "r²SCAN relaxation, 6 runs (spin-polarised): from 8 s (8 atoms, 392 k-points, 2 steps) to 55 s (16 atoms, 210 k-points, 6 steps) on 16 vCPUs, summing to 2.0 min.", "r²SCAN single point with band energies (4 atoms, 17×17×17 k-mesh, bands at 145 k-points, spin-polarised): 16 s on 4 vCPUs (Intel Xeon).", "Together these used 60 vCPU-minutes."]}}